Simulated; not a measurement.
{"formula": "Bi4GeS7", "space_group": "P-3m1", "property": "refractive index and optical absorption", "method": {"name": "r²SCAN with spin–orbit coupling, by independent particles, with the shift that would give HSE06's gap without the coupling, and without excitons, local fields or phonons", "program": "dft", "known_error": "In our tests it missed 15 measured gaps of compounds of Tl, Pb or Bi by 0.4 eV on average, mostly too low, and eight refractive indices were 4% too high."}, "notes": ["Each transition is smeared by 0.1 eV, which limits how well an onset is placed.", "Local fields would lower the index and the absorption most for light polarised perpendicular to its layers. In our tests on four layered semiconductors, that index less the one within the layers was 0.2 to 0.6 too high, so a large birefringence may be half the real one, and a small one many times too small or of the wrong sign.", "The remaining notes are on the crystal's structure and ground state.", "The ground state's two gaps alone don't show whether spin–orbit coupling has inverted the bands.", "Without spin–orbit coupling, the gap in r²SCAN+rVV10 of a compound of Pb, Bi or Po can be far wider than the real one, as it is in PbTe and Bi₂Te₃.", "With spin–orbit coupling a gap in r²SCAN+rVV10 is usually too narrow, unless the bands are inverted, so it needn't be nearer the real one than the gap without."], "values": {"refractive_index_at_long_wavelengths": 4.04, "electronic_permittivity": 16.3, "refractive_index_at_589_nm": 4.65, "refractive_index_at_589_nm_by_polarisation": {"across c": 4.81, "along c": 4.33}, "birefringence_at_long_wavelengths": 0.331, "birefringence_at_589_nm": 0.475, "abbe_number": null, "onset_of_direct_absorption_at_1_per_μm_eV": 0.89, "onset_above_band_gap_eV": 0.18, "onset_of_direct_absorption_at_10_per_μm_eV": 1.54, "direct_absorption_at_589_nm_per_μm": 29, "efficiency_of_an_ideal_solar_cell_0.5_μm_thick_by_direct_absorption_percent": 20.8}, "structure": {"cell": {"a": 3.984, "c": 21.875}, "sites": [["Bi", "2d", "1/3", "2/3", 0.1546], ["Bi", "2d", "1/3", "2/3", 0.4142], ["Ge", "1a", 0, 0, 0], ["S", "1b", 0, 0, 0.5], ["S", "2c", 0, 0, 0.2208], ["S", "2d", "1/3", "2/3", 0.652], ["S", "2d", "1/3", "2/3", 0.9321]], "relaxed_in": "r²SCAN+rVV10", "starting_structure": "a calculated one, made by putting other elements into a structure from the Materials Project or the Crystallography Open Database and relaxing it with the learned potential PET-OMat"}, "ground_state": {"method": "r²SCAN+rVV10", "program": "dft", "energy_above_hull_meV_per_atom": 55, "magnetic_order": "none"}, "notes_on_the_results": {"notes": ["Every transition is moved up by 0.26 eV, which without the coupling would make the least direct gap 1.26 eV, as in HSE06. The coupling narrows r²SCAN's least direct gap by 0.54 eV, to 0.46 eV, which the shift makes 0.72 eV. It narrows r²SCAN's band gap by 0.55 eV, and the same change turns the 1.26 eV in HSE06 into 0.70 eV.", "Some polarisation reaches 1 per μm at 0.85 eV, and at 1.06 eV all of them do, a spread of 0.22 eV. By axis, it is first reached at 0.85 eV across c and 1.06 eV along c.", "Up to 8 eV, the mean ε₂, smoothed, has a peak of 25 at 3.2 eV.", "Light of 589 nm lies above the direct gap, so the index there is the real part of a complex one, which we haven't tested and which can change fast with the wavelength. The mean index doesn't rise from 656 nm to 486, where it is 4.87 and 4.25, so it has no Abbe number.", "Sunlight (AM1.5G) offers 60.4 mA/cm² above the band gap of 0.70 eV, of which a film 500 nm thick on a mirror, with no reflection at its front, absorbs 53.0. With only the radiative loss of a perfect absorber with that gap, a film's efficiency would be 20.8%.", "Without the coupling, by the same functional and shift, absorption would reach 1 per μm at 1.69 eV, which is 0.43 eV above its band gap of 1.26 eV; at 589 nm the absorption would be 13 per μm and the index 4.80; a film's efficiency would be 22.9%."]}, "run_times": {"this_property": ["r²SCAN single point, 2 runs (12 atoms): 6 s (36 k-points) and 12 s (200 k-points) on 4 vCPUs (AMD EPYC).", "r²SCAN single point with band energies (12 atoms, 144 k-points, bands at 71 k-points): 10 s on 16 vCPUs (AMD EPYC).", "r²SCAN single point with band energies (12 atoms, 144 k-points, bands at 32 k-points): 12 s on 4 vCPUs (AMD EPYC).", "HSE06 single point with band energies (12 atoms, 98 k-points, bands at 6 k-points): 37 s on 16 vCPUs (AMD EPYC).", "r²SCAN+SOC single point with band energies (12 atoms, 98 k-points, with a search for the band edges over many further k-points): 10 s on 16 vCPUs (AMD EPYC).", "r²SCAN+SOC ground state and band symmetries (12 atoms, 128 k-points): 43 s on 16 vCPUs (AMD EPYC).", "r²SCAN+SOC single point with independent-particle optics (12 atoms, 144 k-points, 3,888-point k-mesh for the optics, 110 empty bands): 16 min on 32 vCPUs (AMD EPYC).", "r²SCAN single point with independent-particle optics (12 atoms, 144 k-points, 3,888-point k-mesh for the optics, 55 empty bands): 2.3 min on 16 vCPUs (AMD EPYC).", "r²SCAN single point with independent-particle optics (12 atoms, 144 k-points, 55 empty bands): 3.1 min on 4 vCPUs (AMD EPYC).", "Together these used 9.8 vCPU-hours."]}}